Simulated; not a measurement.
{"material": "amorphous Hf₀.₇La₀.₃O₁.₃₅N₀.₃₄ on GaN", "family": "amorphous insulators on GaN and silicon carbide", "design": {"channel": "GaN", "host": "Hf", "guest": "La", "share": 0.3, "nitrogen": 0.2}, "what": "one periodic stack of amorphous Hf₀.₇La₀.₃O₁.₃₅N₀.₃₄ and GaN(0001), with two interfaces", "formula": "Ga120Hf28La12H18N136O59", "method": "Quenched from the melt with the learned potential PET-MAD, and partly relaxed in r²SCAN with the channel's inner planes held. The barriers use this stack's line-up, HSE06 edges for the channel, and dielectric-dependent PBE0 edges for the vibrating glass. The channel is two mirrored halves, whose backs are capped with hydrogen and face each other across a gap.", "check_against_measurements": {"summary": "Barriers for holes were compared with 18 photoemission values from three groups, mostly of simple oxides on GaN. A change of insulator within one group's values was 0.63 eV off, against 1.03 eV for predicting no change, but among the metal oxides alone it was hardly better than predicting no change. Barriers for electrons failed the same check (1.6 eV off, no better than no change), and oxynitrides, the interface's own dipole and the other properties are unchecked.", "properties": {"barrier for holes": {"bar": "missed, with an error in a change of 0.63 eV, where 0.5 was allowed and predicting no change gives 1.03", "least_change_taken_as_resolved": "0.65 eV"}}, "failed": {"barrier for electrons": "an error in a change of 1.63 eV, against a bar of 0.50 and 1.60 for predicting no change"}}, "known_limit": "Against 12 measured cases on GaN and SiC, ten of this method's conduction edges were within about 0.8 eV, as often high as low. MgO's was about 3 eV too low, and that of an oxide of Al and Ti 1.5 eV too high. So a change in the barrier for electrons between insulators was no better than predicting none.", "caveats": ["By our own rule, a cell is partly crystallised if its cations' strongest Bragg peak is over half a perfect crystal's. Glassy ones have 0.15 to 0.4 of it, and some lie between.", "The hybrid's gaps of these glasses can miss those of real films by about 2 eV either way. Silica's is 9.9 eV against a measured 8.9 (Afanas'ev and Stesmans, 2000), and MgO's barriers on GaN are 2.3 eV for holes and 0.1 for electrons, against a measured 1.2 and 2.8 (Supardan and colleagues, 2019)."], "against_photoemission": "This very pair wasn't compared. In the check's HfO₂ on GaN, the barrier for holes is 0.31 eV above the median of 2 series of measurements (whose values span 1.3 eV). Nitrogen moves the valence edge, and this design may miss by another amount.", "quench_ps": 13.8, "partly_crystallised": false, "strongest_bragg_peak_of_the_cations": 0.32, "barriers_ev": {"electrons": 1.038, "holes": 0.187}, "r2scan_gap_at_one_k_point_ev": 2.112, "largest_force_left_ev_angstrom": 0.104, "structure_from_learned_potential": {"lattice_angstrom": [[9.567, 5.524, 0.0], [-9.567, 5.524, 0.0], [0.0, 0.0, 45.274]], "sites_fractional": [["Ga", 0.9982, 0.4957, 0.6247], ["Ga", 0.1654, 0.8376, 0.6194], ["Ga", 0.9975, 0.0009, 0.6226], ["Ga", 0.1756, 0.3364, 0.6178], ["Ga", 0.3337, 0.6718, 0.6213], ["Ga", 0.332, 0.1657, 0.6182], ["Ga", 0.5065, 0.5046, 0.6204], ["Ga", 0.6644, 0.8356, 0.6181], ["Ga", 0.5012, 0.0015, 0.6171], ["Ga", 0.6673, 0.3346, 0.6198], ["Ga", 0.8393, 0.6603, 0.6212], ["Ga", 0.8342, 0.1678, 0.6105], ["N", 0.1627, 0.6654, 0.6075], ["N", 0.3338, 1.0, 0.6045], ["N", 0.1653, 0.1647, 0.6052], ["N", 0.3399, 0.5072, 0.6055], ["N", 0.498, 0.8338, 0.6043], ["N", 0.5005, 0.3348, 0.606], ["N", 0.6742, 0.6704, 0.6067], ["N", 0.8335, 0.0001, 0.6047], ["N", 0.668, 0.1699, 0.6041], ["N", 0.8354, 0.4956, 0.6057], ["N", 0.9966, 0.8339, 0.6062], ["N", 0.0045, 0.3349, 0.6059], ["Ga", 0.166, 0.6662, 0.5636], ["Ga", 0.3325, 0.9994, 0.5617], ["Ga", 0.1659, 0.1657, 0.5623], ["Ga", 0.3353, 0.5021, 0.5625], ["Ga", 0.499, 0.8324, 0.5618], ["Ga", 0.5, 0.3339, 0.5625], ["Ga", 0.6682, 0.6665, 0.5629], ["Ga", 0.834, 0.998, 0.5613], ["Ga", 0.6651, 0.1674, 0.5608], ["Ga", 0.8344, 0.4999, 0.5629], ["Ga", 0.999, 0.8331, 0.563], ["Ga", 0.0029, 0.3367, 0.5618], ["N", 0.0, 0.5, 0.5482], ["N", 0.1667, 0.8333, 0.5482], ["N", 0.0, 0.0, 0.5482], ["N", 0.1667, 0.3333, 0.5482], ["N", 0.3333, 0.6667, 0.5482], ["N", 0.3333, 0.1667, 0.5482], ["N", 0.5, 0.5, 0.5482], ["N", 0.6667, 0.8333, 0.5482], ["N", 0.5, 0.0, 0.5482], ["N", 0.6667, 0.3333, 0.5482], ["N", 0.8333, 0.6667, 0.5482], ["N", 0.8333, 0.1667, 0.5482], ["Ga", 0.0, 0.5, 0.505], ["Ga", 0.1667, 0.8333, 0.505], ["Ga", 0.0, 0.0, 0.505], ["Ga", 0.1667, 0.3333, 0.505], ["Ga", 0.3333, 0.6667, 0.505], ["Ga", 0.3333, 0.1667, 0.505], ["Ga", 0.5, 0.5, 0.505], ["Ga", 0.6667, 0.8333, 0.505], ["Ga", 0.5, 0.0, 0.505], ["Ga", 0.6667, 0.3333, 0.505], ["Ga", 0.8333, 0.6667, 0.505], ["Ga", 0.8333, 0.1667, 0.505], ["N", 0.1667, 0.6667, 0.4909], ["N", 0.3333, 1.0, 0.4909], ["N", 0.1667, 0.1667, 0.4909], ["N", 0.3333, 0.5, 0.4909], ["N", 0.5, 0.8333, 0.4909], ["N", 0.5, 0.3333, 0.4909], ["N", 0.6667, 0.6667, 0.4909], ["N", 0.8333, 1.0, 0.4909], ["N", 0.6667, 0.1667, 0.4909], ["N", 0.8333, 0.5, 0.4909], ["N", 0.0, 0.8333, 0.4909], ["N", 1.0, 0.3333, 0.4909], ["Ga", 0.1667, 0.6667, 0.4476], ["Ga", 0.3333, 1.0, 0.4476], ["Ga", 0.1667, 0.1667, 0.4476], ["Ga", 0.3333, 0.5, 0.4476], ["Ga", 0.5, 0.8333, 0.4476], ["Ga", 0.5, 0.3333, 0.4476], ["Ga", 0.6667, 0.6667, 0.4476], ["Ga", 0.8333, 1.0, 0.4476], ["Ga", 0.6667, 0.1667, 0.4476], ["Ga", 0.8333, 0.5, 0.4476], ["Ga", 0.0, 0.8333, 0.4476], ["Ga", 1.0, 0.3333, 0.4476], ["N", 0.0, 0.5, 0.4335], ["N", 0.1667, 0.8333, 0.4335], ["N", 0.0, 0.0, 0.4335], ["N", 0.1667, 0.3333, 0.4335], ["N", 0.3333, 0.6667, 0.4335], ["N", 0.3333, 0.1667, 0.4335], ["N", 0.5, 0.5, 0.4335], ["N", 0.6667, 0.8333, 0.4335], ["N", 0.5, 0.0, 0.4335], ["N", 0.6667, 0.3333, 0.4335], ["N", 0.8333, 0.6667, 0.4335], ["N", 0.8333, 0.1667, 0.4335], ["Ga", 0.0, 0.5, 0.3903], ["Ga", 0.1667, 0.8333, 0.3903], ["Ga", 0.0, 0.0, 0.3903], ["Ga", 0.1667, 0.3333, 0.3903], ["Ga", 0.3333, 0.6667, 0.3903], ["Ga", 0.3333, 0.1667, 0.3903], ["Ga", 0.5, 0.5, 0.3903], ["Ga", 0.6667, 0.8333, 0.3903], ["Ga", 0.5, 0.0, 0.3903], ["Ga", 0.6667, 0.3333, 0.3903], ["Ga", 0.8333, 0.6667, 0.3903], ["Ga", 0.8333, 0.1667, 0.3903], ["N", 0.1667, 0.6667, 0.3761], ["N", 0.3333, 1.0, 0.3761], ["N", 0.1667, 0.1667, 0.3761], ["N", 0.3333, 0.5, 0.3761], ["N", 0.5, 0.8333, 0.3761], ["N", 0.5, 0.3333, 0.3761], ["N", 0.6667, 0.6667, 0.3761], ["N", 0.8333, 1.0, 0.3761], ["N", 0.6667, 0.1667, 0.3761], ["N", 0.8333, 0.5, 0.3761], ["N", 0.0, 0.8333, 0.3761], ["N", 1.0, 0.3333, 0.3761], ["H", 0.3333, 1.0, 0.3536], ["H", 0.1667, 0.1667, 0.3536], ["H", 0.3333, 0.5, 0.3536], ["H", 0.5, 0.8333, 0.3536], ["H", 0.6667, 0.6667, 0.3536], ["H", 0.6667, 0.1667, 0.3536], ["H", 0.8333, 0.5, 0.3536], ["H", 0.0, 0.8333, 0.3536], ["H", 1.0, 0.3333, 0.3536], ["Ga", 0.9994, 0.4968, 0.0003], ["Ga", 0.171, 0.826, 0.0024], ["Ga", 0.9951, 0.0046, 0.0017], ["Ga", 0.166, 0.3327, 0.9997], ["Ga", 0.3395, 0.6632, 0.0018], ["Ga", 0.3273, 0.1577, 0.0008], ["Ga", 0.4981, 0.4938, 0.999], ["Ga", 0.6635, 0.8311, 0.0005], ["Ga", 0.4994, 0.0003, 0.9998], ["Ga", 0.6662, 0.333, 0.9993], ["Ga", 0.8308, 0.6653, 0.9998], ["Ga", 0.8308, 0.1666, 0.9979], ["N", 0.1672, 0.6584, 0.015], ["N", 0.3319, 0.9954, 0.015], ["N", 0.164, 0.1657, 0.0151], ["N", 0.3344, 0.4954, 0.015], ["N", 0.5006, 0.8348, 0.0145], ["N", 0.4978, 0.3269, 0.0138], ["N", 0.6647, 0.6639, 0.0138], ["N", 0.8272, 0.9997, 0.0146], ["N", 0.6671, 0.168, 0.014], ["N", 0.8342, 0.5006, 0.0135], ["N", 0.0012, 0.8337, 0.0123], ["N", 0.9978, 0.3309, 0.0138], ["Ga", 0.1667, 0.6649, 0.0579], ["Ga", 0.334, 0.0001, 0.0578], ["Ga", 0.1667, 0.1671, 0.0577], ["Ga", 0.3336, 0.4989, 0.0576], ["Ga", 0.5004, 0.8342, 0.0575], ["Ga", 0.5001, 0.3327, 0.057], ["Ga", 0.666, 0.6661, 0.0572], ["Ga", 0.8321, 0.0005, 0.0575], ["Ga", 0.6673, 0.1671, 0.0569], ["Ga", 0.8333, 0.4997, 0.0571], ["Ga", 0.0, 0.8335, 0.057], ["Ga", 0.9996, 0.3325, 0.057], ["N", 0.0, 0.5, 0.0715], ["N", 0.1667, 0.8333, 0.0715], ["N", 0.0, 0.0, 0.0715], ["N", 0.1667, 0.3333, 0.0715], ["N", 0.3333, 0.6667, 0.0715], ["N", 0.3333, 0.1667, 0.0715], ["N", 0.5, 0.5, 0.0715], ["N", 0.6667, 0.8333, 0.0715], ["N", 0.5, 0.0, 0.0715], ["N", 0.6667, 0.3333, 0.0715], ["N", 0.8333, 0.6667, 0.0715], ["N", 0.8333, 0.1667, 0.0715], ["Ga", 0.0, 0.5, 0.1147], ["Ga", 0.1667, 0.8333, 0.1147], ["Ga", 0.0, 0.0, 0.1147], ["Ga", 0.1667, 0.3333, 0.1147], ["Ga", 0.3333, 0.6667, 0.1147], ["Ga", 0.3333, 0.1667, 0.1147], ["Ga", 0.5, 0.5, 0.1147], ["Ga", 0.6667, 0.8333, 0.1147], ["Ga", 0.5, 0.0, 0.1147], ["Ga", 0.6667, 0.3333, 0.1147], ["Ga", 0.8333, 0.6667, 0.1147], ["Ga", 0.8333, 0.1667, 0.1147], ["N", 0.1667, 0.6667, 0.1289], ["N", 0.3333, 1.0, 0.1289], ["N", 0.1667, 0.1667, 0.1289], ["N", 0.3333, 0.5, 0.1289], ["N", 0.5, 0.8333, 0.1289], ["N", 0.5, 0.3333, 0.1289], ["N", 0.6667, 0.6667, 0.1289], ["N", 0.8333, 1.0, 0.1289], ["N", 0.6667, 0.1667, 0.1289], ["N", 0.8333, 0.5, 0.1289], ["N", 0.0, 0.8333, 0.1289], ["N", 1.0, 0.3333, 0.1289], ["Ga", 0.1667, 0.6667, 0.1721], ["Ga", 0.3333, 1.0, 0.1721], ["Ga", 0.1667, 0.1667, 0.1721], ["Ga", 0.3333, 0.5, 0.1721], ["Ga", 0.5, 0.8333, 0.1721], ["Ga", 0.5, 0.3333, 0.1721], ["Ga", 0.6667, 0.6667, 0.1721], ["Ga", 0.8333, 1.0, 0.1721], ["Ga", 0.6667, 0.1667, 0.1721], ["Ga", 0.8333, 0.5, 0.1721], ["Ga", 0.0, 0.8333, 0.1721], ["Ga", 1.0, 0.3333, 0.1721], ["N", 0.0, 0.5, 0.1862], ["N", 0.1667, 0.8333, 0.1862], ["N", 0.0, 0.0, 0.1862], ["N", 0.1667, 0.3333, 0.1862], ["N", 0.3333, 0.6667, 0.1862], ["N", 0.3333, 0.1667, 0.1862], ["N", 0.5, 0.5, 0.1862], ["N", 0.6667, 0.8333, 0.1862], ["N", 0.5, 0.0, 0.1862], ["N", 0.6667, 0.3333, 0.1862], ["N", 0.8333, 0.6667, 0.1862], ["N", 0.8333, 0.1667, 0.1862], ["Ga", 0.0, 0.5, 0.2295], ["Ga", 0.1667, 0.8333, 0.2295], ["Ga", 0.0, 0.0, 0.2295], ["Ga", 0.1667, 0.3333, 0.2295], ["Ga", 0.3333, 0.6667, 0.2295], ["Ga", 0.3333, 0.1667, 0.2295], ["Ga", 0.5, 0.5, 0.2295], ["Ga", 0.6667, 0.8333, 0.2295], ["Ga", 0.5, 0.0, 0.2295], ["Ga", 0.6667, 0.3333, 0.2295], ["Ga", 0.8333, 0.6667, 0.2295], ["Ga", 0.8333, 0.1667, 0.2295], ["N", 0.1667, 0.6667, 0.2436], ["N", 0.3333, 1.0, 0.2436], ["N", 0.1667, 0.1667, 0.2436], ["N", 0.3333, 0.5, 0.2436], ["N", 0.5, 0.8333, 0.2436], ["N", 0.5, 0.3333, 0.2436], ["N", 0.6667, 0.6667, 0.2436], ["N", 0.8333, 1.0, 0.2436], ["N", 0.6667, 0.1667, 0.2436], ["N", 0.8333, 0.5, 0.2436], ["N", 0.0, 0.8333, 0.2436], ["N", 1.0, 0.3333, 0.2436], ["H", 0.3333, 1.0, 0.2661], ["H", 0.1667, 0.1667, 0.2661], ["H", 0.3333, 0.5, 0.2661], ["H", 0.5, 0.8333, 0.2661], ["H", 0.6667, 0.6667, 0.2661], ["H", 0.6667, 0.1667, 0.2661], ["H", 0.8333, 0.5, 0.2661], ["H", 0.0, 0.8333, 0.2661], ["H", 1.0, 0.3333, 0.2661], ["La", 0.0606, 0.8882, 0.9389], ["La", 0.5585, 0.3782, 0.8698], ["O", 0.6526, 0.3162, 0.6609], ["O", 0.4756, 0.4294, 0.7391], ["Hf", 0.6223, 0.6475, 0.9326], ["O", 0.5222, 0.5272, 0.6615], ["O", 0.6364, 0.2793, 0.7157], ["O", 0.6212, 0.9974, 0.7742], ["Hf", 0.8098, 0.9906, 0.9336], ["Hf", 0.4842, 0.1509, 0.6844], ["Hf", 0.1134, 0.6333, 0.8748], ["O", 0.1844, 0.034, 0.9017], ["La", 0.5668, 0.1154, 0.8098], ["Hf", 0.6579, 0.8626, 0.7501], ["Hf", 0.7137, 0.1602, 0.7427], ["N", 0.9888, 0.9364, 0.8539], ["N", 0.4283, 0.4669, 0.8408], ["N", 0.9809, 0.6768, 0.9007], ["La", 0.7409, 0.7345, 0.6864], ["O", 0.0777, 0.8522, 0.7174], ["O", 0.3312, 0.1526, 0.7138], ["O", 0.7794, 0.5893, 0.8416], ["O", 0.1761, 0.7943, 0.9617], ["O", 0.9847, 0.5796, 0.7283], ["Hf", 0.6113, 0.3807, 0.7557], ["O", 0.6642, 0.8224, 0.9585], ["O", 0.3054, 0.3111, 0.8966], ["O", 0.8281, 0.34, 0.9078], ["O", 0.2009, 0.355, 0.6582], ["N", 0.1404, 0.4958, 0.9035], ["O", 0.5276, 0.1928, 0.9018], ["O", 0.2878, 0.7848, 0.9022], ["Hf", 0.987, 0.0265, 0.7627], ["O", 0.8771, 0.3139, 0.7177], ["O", 0.2903, 0.636, 0.8531], ["N", 0.2605, 0.4061, 0.7777], ["O", 0.749, 0.5583, 0.7205], ["N", 0.7911, 0.8267, 0.907], ["N", 0.167, 0.3352, 0.9578], ["Hf", 0.272, 0.2807, 0.7391], ["O", 0.0335, 0.5768, 0.7957], ["La", 0.0322, 0.424, 0.7594], ["Hf", 0.2982, 0.475, 0.8733], ["Hf", 0.8393, 0.2804, 0.8657], ["N", 0.6816, 0.0019, 0.7155], ["N", 0.7025, 0.3054, 0.8432], ["O", 0.2564, 0.6754, 0.7544], ["La", 0.2867, 0.7317, 0.8081], ["O", 0.696, 0.5393, 0.9054], ["O", 0.9823, 0.1602, 0.9039], ["La", 0.352, 0.9965, 0.8806], ["La", 0.5558, 0.8309, 0.8767], ["O", 0.9011, 0.1497, 0.759], ["O", 0.833, 0.8394, 0.7366], ["Hf", 0.5235, 0.873, 0.6864], ["O", 0.6574, 0.8542, 0.6583], ["O", 0.3295, 0.1453, 0.6591], ["O", 0.7956, 0.1037, 0.844], ["O", 0.1561, 0.8597, 0.6599], ["Hf", 0.3681, 0.5841, 0.748], ["La", 0.613, 0.6166, 0.8084], ["Hf", 0.1362, 0.9496, 0.8185], ["Hf", 0.0136, 0.325, 0.933], ["O", 0.1481, 0.7972, 0.8441], ["N", 0.8284, 0.1724, 0.9556], ["O", 0.3586, 0.6675, 0.9613], ["O", 0.5267, 0.1639, 0.7605], ["O", 0.5253, 0.0257, 0.6574], ["N", 0.3454, 0.6865, 0.6636], ["O", 0.7806, 0.3306, 0.7795], ["Hf", 0.1171, 0.1325, 0.876], ["O", 0.4694, 0.9301, 0.8444], ["O", 0.8355, 0.6203, 0.6621], ["O", 0.7921, 0.8875, 0.7879], ["N", 0.9807, 0.4661, 0.6659], ["N", 0.513, 0.7081, 0.7154], ["O", 0.8267, 0.6594, 0.9577], ["Hf", 0.3229, 0.3106, 0.9414], ["O", 0.3088, 0.952, 0.7999], ["O", 0.0326, 0.8563, 0.7787], ["O", 0.7049, 0.7909, 0.8463], ["O", 0.695, 0.3498, 0.9576], ["Hf", 0.8444, 0.4799, 0.8143], ["N", 0.4964, 0.4773, 0.9574], ["Hf", 0.8565, 0.744, 0.8751], ["O", 0.2908, 0.1372, 0.9606], ["Hf", 0.8529, 0.9755, 0.8276], ["O", 0.0815, 0.1165, 0.7216], ["O", 0.2766, 0.1302, 0.8417], ["O", 0.5019, 0.3519, 0.7956], ["Hf", 0.8129, 0.4437, 0.6907], ["O", 0.9761, 0.4661, 0.8487], ["Hf", 0.8399, 0.5173, 0.931], ["La", 0.152, 0.69, 0.6902], ["O", 0.7709, 0.5646, 0.779], ["O", 0.3957, 0.9477, 0.705], ["Hf", 0.2127, 0.6591, 0.9383], ["O", 0.6692, 0.025, 0.9074], ["N", 0.2266, 0.4263, 0.7168], ["O", 0.4746, 0.6106, 0.9008], ["O", 0.5085, 0.7129, 0.7789], ["Hf", 0.1448, 0.01, 0.6853], ["Hf", 0.9166, 0.7007, 0.7464], ["Hf", 0.295, 0.3061, 0.8121], ["O", 0.0073, 0.5028, 0.9562], ["Hf", 0.3562, 0.5221, 0.68], ["O", 0.0425, 0.0849, 0.8067], ["Hf", 0.6439, 0.1655, 0.9347], ["La", 0.9981, 0.2346, 0.6877], ["N", 0.9917, 0.0169, 0.6638], ["La", 0.2968, 0.9731, 0.7492], ["O", 0.223, 0.1335, 0.7715], ["O", 0.1547, 0.2979, 0.8491], ["O", 0.962, 0.0004, 0.9609], ["O", 0.5039, 0.0272, 0.96]]}, "structure_after_r2scan": {"lattice_angstrom": [[9.567, 5.524, 0.0], [-9.567, 5.524, 0.0], [0.0, 0.0, 45.274]], "sites_fractional": [["Ga", 0.9984, 0.4967, 0.625], ["Ga", 0.1662, 0.8384, 0.6195], ["Ga", 0.9989, 0.0019, 0.6226], ["Ga", 0.1764, 0.3372, 0.6182], ["Ga", 0.3347, 0.6733, 0.6216], ["Ga", 0.3333, 0.1667, 0.6183], ["Ga", 0.507, 0.5058, 0.6205], ["Ga", 0.6654, 0.8366, 0.6182], ["Ga", 0.5027, 0.0029, 0.6174], ["Ga", 0.6681, 0.3358, 0.62], ["Ga", 0.8399, 0.6614, 0.6213], ["Ga", 0.8347, 0.1684, 0.6108], ["N", 0.1637, 0.6667, 0.6075], ["N", 0.3351, 0.0011, 0.6046], ["N", 0.1668, 0.166, 0.6052], ["N", 0.3406, 0.5082, 0.6056], ["N", 0.4993, 0.8354, 0.6045], ["N", 0.5014, 0.3361, 0.6061], ["N", 0.6749, 0.6712, 0.6066], ["N", 0.8344, 0.001, 0.6046], ["N", 0.669, 0.1714, 0.6042], ["N", 0.8358, 0.4966, 0.6057], ["N", 0.9975, 0.8344, 0.6061], ["N", 0.0052, 0.3355, 0.606], ["Ga", 0.166, 0.6664, 0.5639], ["Ga", 0.3326, 0.9995, 0.562], ["Ga", 0.1661, 0.1658, 0.5625], ["Ga", 0.3354, 0.5023, 0.5627], ["Ga", 0.4989, 0.8325, 0.562], ["Ga", 0.5001, 0.3341, 0.5628], ["Ga", 0.6684, 0.6667, 0.5631], ["Ga", 0.8341, 0.9981, 0.5615], ["Ga", 0.6651, 0.1676, 0.561], ["Ga", 0.8344, 0.5, 0.5631], ["Ga", 0.9991, 0.8331, 0.5632], ["Ga", 0.0032, 0.337, 0.5621], ["N", 0.0, 0.5, 0.5482], ["N", 0.1667, 0.8333, 0.5482], ["N", 0.0, 0.0, 0.5482], ["N", 0.1667, 0.3333, 0.5482], ["N", 0.3333, 0.6667, 0.5482], ["N", 0.3333, 0.1667, 0.5482], ["N", 0.5, 0.5, 0.5482], ["N", 0.6667, 0.8333, 0.5482], ["N", 0.5, 0.0, 0.5482], ["N", 0.6667, 0.3333, 0.5482], ["N", 0.8333, 0.6667, 0.5482], ["N", 0.8333, 0.1667, 0.5482], ["Ga", 0.0, 0.5, 0.505], ["Ga", 0.1667, 0.8333, 0.505], ["Ga", 0.0, 0.0, 0.505], ["Ga", 0.1667, 0.3333, 0.505], ["Ga", 0.3333, 0.6667, 0.505], ["Ga", 0.3333, 0.1667, 0.505], ["Ga", 0.5, 0.5, 0.505], ["Ga", 0.6667, 0.8333, 0.505], ["Ga", 0.5, 0.0, 0.505], ["Ga", 0.6667, 0.3333, 0.505], ["Ga", 0.8333, 0.6667, 0.505], ["Ga", 0.8333, 0.1667, 0.505], ["N", 0.1667, 0.6667, 0.4909], ["N", 0.3333, 1.0, 0.4909], ["N", 0.1667, 0.1667, 0.4909], ["N", 0.3333, 0.5, 0.4909], ["N", 0.5, 0.8333, 0.4909], ["N", 0.5, 0.3333, 0.4909], ["N", 0.6667, 0.6667, 0.4909], ["N", 0.8333, 1.0, 0.4909], ["N", 0.6667, 0.1667, 0.4909], ["N", 0.8333, 0.5, 0.4909], ["N", 0.0, 0.8333, 0.4909], ["N", 1.0, 0.3333, 0.4909], ["Ga", 0.1667, 0.6667, 0.4476], ["Ga", 0.3333, 1.0, 0.4476], ["Ga", 0.1667, 0.1667, 0.4476], ["Ga", 0.3333, 0.5, 0.4476], ["Ga", 0.5, 0.8333, 0.4476], ["Ga", 0.5, 0.3333, 0.4476], ["Ga", 0.6667, 0.6667, 0.4476], ["Ga", 0.8333, 1.0, 0.4476], ["Ga", 0.6667, 0.1667, 0.4476], ["Ga", 0.8333, 0.5, 0.4476], ["Ga", 0.0, 0.8333, 0.4476], ["Ga", 1.0, 0.3333, 0.4476], ["N", 0.0, 0.5, 0.4335], ["N", 0.1667, 0.8333, 0.4335], ["N", 0.0, 0.0, 0.4335], ["N", 0.1667, 0.3333, 0.4335], ["N", 0.3333, 0.6667, 0.4335], ["N", 0.3333, 0.1667, 0.4335], ["N", 0.5, 0.5, 0.4335], ["N", 0.6667, 0.8333, 0.4335], ["N", 0.5, 0.0, 0.4335], ["N", 0.6667, 0.3333, 0.4335], ["N", 0.8333, 0.6667, 0.4335], ["N", 0.8333, 0.1667, 0.4335], ["Ga", 0.0, 0.5, 0.3903], ["Ga", 0.1667, 0.8333, 0.3903], ["Ga", 0.0, 0.0, 0.3903], ["Ga", 0.1667, 0.3333, 0.3903], ["Ga", 0.3333, 0.6667, 0.3903], ["Ga", 0.3333, 0.1667, 0.3903], ["Ga", 0.5, 0.5, 0.3903], ["Ga", 0.6667, 0.8333, 0.3903], ["Ga", 0.5, 0.0, 0.3903], ["Ga", 0.6667, 0.3333, 0.3903], ["Ga", 0.8333, 0.6667, 0.3903], ["Ga", 0.8333, 0.1667, 0.3903], ["N", 0.1667, 0.6667, 0.3761], ["N", 0.3333, 1.0, 0.3761], ["N", 0.1667, 0.1667, 0.3761], ["N", 0.3333, 0.5, 0.3761], ["N", 0.5, 0.8333, 0.3761], ["N", 0.5, 0.3333, 0.3761], ["N", 0.6667, 0.6667, 0.3761], ["N", 0.8333, 1.0, 0.3761], ["N", 0.6667, 0.1667, 0.3761], ["N", 0.8333, 0.5, 0.3761], ["N", 0.0, 0.8333, 0.3761], ["N", 1.0, 0.3333, 0.3761], ["H", 0.3333, 1.0, 0.3536], ["H", 0.1667, 0.1667, 0.3536], ["H", 0.3333, 0.5, 0.3536], ["H", 0.5, 0.8333, 0.3536], ["H", 0.6667, 0.6667, 0.3536], ["H", 0.6667, 0.1667, 0.3536], ["H", 0.8333, 0.5, 0.3536], ["H", 0.0, 0.8333, 0.3536], ["H", 1.0, 0.3333, 0.3536], ["Ga", 0.9993, 0.4974, 1.0], ["Ga", 0.1703, 0.8265, 0.0024], ["Ga", 0.9947, 0.0046, 0.0013], ["Ga", 0.1658, 0.3327, 0.9997], ["Ga", 0.3383, 0.6634, 0.0017], ["Ga", 0.3274, 0.1586, 0.0011], ["Ga", 0.4969, 0.4936, 0.9988], ["Ga", 0.6631, 0.8311, 0.0003], ["Ga", 0.4988, 0.0004, 0.0], ["Ga", 0.6658, 0.3331, 0.9994], ["Ga", 0.8302, 0.6652, 0.9997], ["Ga", 0.8301, 0.1667, 0.9978], ["N", 0.1667, 0.6589, 0.0151], ["N", 0.3314, 0.9957, 0.0151], ["N", 0.1633, 0.1655, 0.0151], ["N", 0.3339, 0.496, 0.015], ["N", 0.5002, 0.8347, 0.0145], ["N", 0.4979, 0.3274, 0.014], ["N", 0.6642, 0.6639, 0.0137], ["N", 0.8269, 0.9995, 0.0145], ["N", 0.6666, 0.1681, 0.0141], ["N", 0.8342, 0.5008, 0.0135], ["N", 0.0006, 0.8339, 0.0124], ["N", 0.9975, 0.3315, 0.0137], ["Ga", 0.1666, 0.6647, 0.0579], ["Ga", 0.334, 0.0002, 0.0578], ["Ga", 0.1665, 0.1671, 0.0576], ["Ga", 0.3335, 0.499, 0.0574], ["Ga", 0.5004, 0.8342, 0.0574], ["Ga", 0.5001, 0.3328, 0.0569], ["Ga", 0.6658, 0.6661, 0.057], ["Ga", 0.832, 0.0005, 0.0573], ["Ga", 0.6673, 0.1672, 0.0568], ["Ga", 0.8334, 0.4997, 0.057], ["Ga", 0.9999, 0.8336, 0.0568], ["Ga", 0.9996, 0.3326, 0.0568], ["N", 0.0, 0.5, 0.0715], ["N", 0.1667, 0.8333, 0.0715], ["N", 0.0, 0.0, 0.0715], ["N", 0.1667, 0.3333, 0.0715], ["N", 0.3333, 0.6667, 0.0715], ["N", 0.3333, 0.1667, 0.0715], ["N", 0.5, 0.5, 0.0715], ["N", 0.6667, 0.8333, 0.0715], ["N", 0.5, 0.0, 0.0715], ["N", 0.6667, 0.3333, 0.0715], ["N", 0.8333, 0.6667, 0.0715], ["N", 0.8333, 0.1667, 0.0715], ["Ga", 0.0, 0.5, 0.1147], ["Ga", 0.1667, 0.8333, 0.1147], ["Ga", 0.0, 0.0, 0.1147], ["Ga", 0.1667, 0.3333, 0.1147], ["Ga", 0.3333, 0.6667, 0.1147], ["Ga", 0.3333, 0.1667, 0.1147], ["Ga", 0.5, 0.5, 0.1147], ["Ga", 0.6667, 0.8333, 0.1147], ["Ga", 0.5, 0.0, 0.1147], ["Ga", 0.6667, 0.3333, 0.1147], ["Ga", 0.8333, 0.6667, 0.1147], ["Ga", 0.8333, 0.1667, 0.1147], ["N", 0.1667, 0.6667, 0.1289], ["N", 0.3333, 1.0, 0.1289], ["N", 0.1667, 0.1667, 0.1289], ["N", 0.3333, 0.5, 0.1289], ["N", 0.5, 0.8333, 0.1289], ["N", 0.5, 0.3333, 0.1289], ["N", 0.6667, 0.6667, 0.1289], ["N", 0.8333, 1.0, 0.1289], ["N", 0.6667, 0.1667, 0.1289], ["N", 0.8333, 0.5, 0.1289], ["N", 0.0, 0.8333, 0.1289], ["N", 1.0, 0.3333, 0.1289], ["Ga", 0.1667, 0.6667, 0.1721], ["Ga", 0.3333, 1.0, 0.1721], ["Ga", 0.1667, 0.1667, 0.1721], ["Ga", 0.3333, 0.5, 0.1721], ["Ga", 0.5, 0.8333, 0.1721], ["Ga", 0.5, 0.3333, 0.1721], ["Ga", 0.6667, 0.6667, 0.1721], ["Ga", 0.8333, 1.0, 0.1721], ["Ga", 0.6667, 0.1667, 0.1721], ["Ga", 0.8333, 0.5, 0.1721], ["Ga", 0.0, 0.8333, 0.1721], ["Ga", 1.0, 0.3333, 0.1721], ["N", 0.0, 0.5, 0.1862], ["N", 0.1667, 0.8333, 0.1862], ["N", 0.0, 0.0, 0.1862], ["N", 0.1667, 0.3333, 0.1862], ["N", 0.3333, 0.6667, 0.1862], ["N", 0.3333, 0.1667, 0.1862], ["N", 0.5, 0.5, 0.1862], ["N", 0.6667, 0.8333, 0.1862], ["N", 0.5, 0.0, 0.1862], ["N", 0.6667, 0.3333, 0.1862], ["N", 0.8333, 0.6667, 0.1862], ["N", 0.8333, 0.1667, 0.1862], ["Ga", 0.0, 0.5, 0.2295], ["Ga", 0.1667, 0.8333, 0.2295], ["Ga", 0.0, 0.0, 0.2295], ["Ga", 0.1667, 0.3333, 0.2295], ["Ga", 0.3333, 0.6667, 0.2295], ["Ga", 0.3333, 0.1667, 0.2295], ["Ga", 0.5, 0.5, 0.2295], ["Ga", 0.6667, 0.8333, 0.2295], ["Ga", 0.5, 0.0, 0.2295], ["Ga", 0.6667, 0.3333, 0.2295], ["Ga", 0.8333, 0.6667, 0.2295], ["Ga", 0.8333, 0.1667, 0.2295], ["N", 0.1667, 0.6667, 0.2436], ["N", 0.3333, 1.0, 0.2436], ["N", 0.1667, 0.1667, 0.2436], ["N", 0.3333, 0.5, 0.2436], ["N", 0.5, 0.8333, 0.2436], ["N", 0.5, 0.3333, 0.2436], ["N", 0.6667, 0.6667, 0.2436], ["N", 0.8333, 1.0, 0.2436], ["N", 0.6667, 0.1667, 0.2436], ["N", 0.8333, 0.5, 0.2436], ["N", 0.0, 0.8333, 0.2436], ["N", 1.0, 0.3333, 0.2436], ["H", 0.3333, 1.0, 0.2661], ["H", 0.1667, 0.1667, 0.2661], ["H", 0.3333, 0.5, 0.2661], ["H", 0.5, 0.8333, 0.2661], ["H", 0.6667, 0.6667, 0.2661], ["H", 0.6667, 0.1667, 0.2661], ["H", 0.8333, 0.5, 0.2661], ["H", 0.0, 0.8333, 0.2661], ["H", 1.0, 0.3333, 0.2661], ["La", 0.0586, 0.8862, 0.9383], ["La", 0.5554, 0.377, 0.8696], ["O", 0.6532, 0.3184, 0.6609], ["O", 0.4746, 0.433, 0.7393], ["Hf", 0.6184, 0.6462, 0.9326], ["O", 0.5231, 0.5303, 0.6614], ["O", 0.6358, 0.2826, 0.7157], ["O", 0.6253, 0.0005, 0.7741], ["Hf", 0.8075, 0.9896, 0.9334], ["Hf", 0.4846, 0.1541, 0.6846], ["Hf", 0.109, 0.6324, 0.8745], ["O", 0.1832, 0.0377, 0.9021], ["La", 0.5658, 0.1143, 0.8096], ["Hf", 0.6584, 0.8637, 0.7502], ["Hf", 0.7119, 0.1613, 0.7423], ["N", 0.9863, 0.9358, 0.8539], ["N", 0.4269, 0.4672, 0.8408], ["N", 0.9775, 0.6774, 0.901], ["La", 0.7444, 0.7401, 0.6866], ["O", 0.0768, 0.8524, 0.7172], ["O", 0.3326, 0.1571, 0.7135], ["O", 0.7763, 0.5869, 0.8416], ["O", 0.1731, 0.7931, 0.962], ["O", 0.9832, 0.5802, 0.7281], ["Hf", 0.6096, 0.3823, 0.7557], ["O", 0.6626, 0.8217, 0.9587], ["O", 0.3029, 0.3124, 0.8965], ["O", 0.8244, 0.3394, 0.9081], ["O", 0.2032, 0.3581, 0.6584], ["N", 0.1367, 0.4954, 0.9036], ["O", 0.5228, 0.1919, 0.9024], ["O", 0.2835, 0.7861, 0.9022], ["Hf", 0.9875, 0.0283, 0.7623], ["O", 0.8747, 0.3153, 0.7172], ["O", 0.285, 0.6348, 0.8531], ["N", 0.2572, 0.406, 0.7774], ["O", 0.7485, 0.5604, 0.7204], ["N", 0.7872, 0.8258, 0.9069], ["N", 0.1656, 0.3329, 0.9579], ["Hf", 0.2707, 0.2835, 0.739], ["O", 0.0322, 0.5759, 0.7962], ["La", 0.0316, 0.4244, 0.7595], ["Hf", 0.297, 0.4767, 0.8733], ["Hf", 0.8356, 0.2775, 0.8663], ["N", 0.6822, 0.0017, 0.7157], ["N", 0.6997, 0.3025, 0.8433], ["O", 0.2566, 0.6799, 0.754], ["La", 0.2848, 0.7328, 0.8081], ["O", 0.6914, 0.5374, 0.9058], ["O", 0.9802, 0.1601, 0.904], ["La", 0.3486, 0.997, 0.8799], ["La", 0.5571, 0.8333, 0.8765], ["O", 0.9052, 0.1537, 0.7585], ["O", 0.8337, 0.841, 0.7365], ["Hf", 0.525, 0.8763, 0.6863], ["O", 0.6586, 0.8575, 0.6582], ["O", 0.33, 0.1467, 0.659], ["O", 0.7949, 0.1031, 0.8438], ["O", 0.1568, 0.8611, 0.6598], ["Hf", 0.3676, 0.5874, 0.748], ["La", 0.612, 0.616, 0.8083], ["Hf", 0.1338, 0.9495, 0.8184], ["Hf", 0.0125, 0.3242, 0.9331], ["O", 0.1437, 0.7969, 0.8443], ["N", 0.8266, 0.1722, 0.9557], ["O", 0.3544, 0.6658, 0.9613], ["O", 0.5253, 0.1647, 0.7602], ["O", 0.5294, 0.0305, 0.6574], ["N", 0.3458, 0.6886, 0.6638], ["O", 0.779, 0.3304, 0.7796], ["Hf", 0.1148, 0.1331, 0.8758], ["O", 0.4673, 0.9281, 0.844], ["O", 0.8365, 0.6229, 0.6622], ["O", 0.7921, 0.8882, 0.7876], ["N", 0.9808, 0.467, 0.666], ["N", 0.5128, 0.7094, 0.7151], ["O", 0.8249, 0.6577, 0.9579], ["Hf", 0.3205, 0.3083, 0.941], ["O", 0.3074, 0.9529, 0.7999], ["O", 0.0322, 0.8561, 0.7786], ["O", 0.7037, 0.7915, 0.8459], ["O", 0.6932, 0.3488, 0.9581], ["Hf", 0.8419, 0.4779, 0.8145], ["N", 0.4922, 0.475, 0.9575], ["Hf", 0.8534, 0.7434, 0.8748], ["O", 0.2898, 0.1378, 0.9611], ["Hf", 0.8511, 0.9754, 0.8272], ["O", 0.0825, 0.1174, 0.721], ["O", 0.274, 0.1295, 0.8419], ["O", 0.4996, 0.3534, 0.7954], ["Hf", 0.8121, 0.4464, 0.6909], ["O", 0.9712, 0.4632, 0.8491], ["Hf", 0.8362, 0.516, 0.9307], ["La", 0.1523, 0.6918, 0.6908], ["O", 0.77, 0.5649, 0.779], ["O", 0.3952, 0.9508, 0.7044], ["Hf", 0.2107, 0.6596, 0.938], ["O", 0.6685, 0.0275, 0.9073], ["N", 0.2242, 0.4284, 0.7168], ["O", 0.4723, 0.612, 0.9009], ["O", 0.5069, 0.7139, 0.779], ["Hf", 0.1455, 0.0112, 0.6852], ["Hf", 0.9161, 0.7014, 0.7465], ["Hf", 0.2911, 0.3069, 0.812], ["O", 0.006, 0.5025, 0.9564], ["Hf", 0.3577, 0.5252, 0.6804], ["O", 0.0414, 0.0843, 0.8067], ["Hf", 0.6409, 0.165, 0.9348], ["La", 0.9995, 0.2383, 0.6883], ["N", 0.9912, 0.0163, 0.6637], ["La", 0.296, 0.9751, 0.7492], ["O", 0.2205, 0.1344, 0.7709], ["O", 0.1528, 0.2996, 0.849], ["O", 0.96, 0.9985, 0.9607], ["O", 0.5033, 0.0256, 0.9603]]}, "definitions": "The barrier for holes is the channel's valence edge less the insulator's, and that for electrons is the insulator's conduction edge less the channel's. By our own rule, the glass's valence edge passes over one filled level for every 20 anions, which in oxides usually puts it 0.2 to 0.7 eV under the highest, and with nitrogen can put it further. Its conduction edge passes over up to as many empty levels that are spread over fewer than ten atoms.", "run_times": ["r²SCAN and HSE06 on the channel's crystal (4 atoms): 11 s on 16 vCPUs (Intel Xeon).", "melt, quench and vibrations of the glass with PET-MAD, 6 runs (99 atoms): 1,258 to 2,766 s each on 4 vCPUs (AMD EPYC, Intel Xeon).", "r²SCAN relaxation of the glass in the DFT code, 6 runs (99 atoms): 297 to 1,242 s each on 16 vCPUs (Intel Xeon).", "levels of the glass in the DFT code, once with HSE06 and twice with dielectric-dependent PBE0, 6 runs (99 atoms): 712 to 1,100 s each on 16 vCPUs (Intel Xeon).", "melt and quench of the insulator on the channel with PET-MAD, 10 runs (283 atoms): 1,078 to 2,027 s each on 16 vCPUs (AMD EPYC, Intel Xeon).", "r²SCAN relaxation of the stack in the DFT code, 10 runs (373 atoms): 507 to 1,505 s each on 16 vCPUs (Intel Xeon)."]}